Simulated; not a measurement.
{"formula": "Li2USnSe4", "space_group": "P2/m", "property": "Bader charges", "method": {"name": "r²SCAN, with Bader's analysis of the density", "program": "our DFT code", "known_error": "In our tests on over 100 crystals, our DFT code's and VASP's mean charges of an element differed by 0.01 e in the median, and by about 0.3 e at most, in perchlorates, where our DFT code's match a calculation with all the electrons."}, "notes": ["Sites are numbered by element in the order of the structure's list, and are given only where an element's atoms differ by 0.05 e or more.", "A Bader charge is not an oxidation state: in a salt it's usually smaller, and in an alloy it also counts how the atoms share the space.", "Our own script averages the atoms' charges, and gives any maximum of the density on a bond between two like atoms of a non-metal or metalloid to those atoms.", "The values leave out spin–orbit coupling.", "The remaining notes are on the crystal's structure and ground state.", "A partly filled 5f shell has several states in r²SCAN, and a calculation can end in one that is up to 0.1 eV per atom above the lowest, with another gap and another ranking of the magnetic orders.", "The ground state's moments on uranium are the spins alone, without the orbital moments that spin–orbit coupling brings. The real moments on uranium, and their order, may be quite different, or they may vanish.", "r²SCAN puts the filled 5f levels of uranium too high and the empty ones too low, so the real gap may be much wider than r²SCAN's.", "r²SCAN can choose the wrong magnetic order, or give one to a crystal that really has none."], "caution": "The crystal's structure or ground state is in some doubt; see the notes after the results.", "structure": {"cell": {"a": 6.836, "b": 4.148, "c": 7.337, "beta": 110.58}, "sites": [["Li", "1a", 0, 0, 0], ["Li", "1f", 0, 0.5, 0.5], ["U", "1e", 0.5, 0.5, 0], ["Sn", "1g", 0.5, 0, 0.5], ["Se", "2m", 0.2462, 0, 0.7546], ["Se", "2n", 0.2487, 0.5, 0.2286]], "relaxed_in": "r²SCAN", "starting_structure": "a calculated one from the Alexandria database"}, "values": {"mean_charges_e": {"Li": 0.91, "U": 1.95, "Sn": 0.97, "Se": -1.19}, "charges_of_unlike_sites_e": {"Se1": -1.23, "Se2": -1.15}, "mean_basin_volumes_Å3": {"Li": 4.3, "U": 21.0, "Sn": 22.8, "Se": 35.6}}, "ground_state": {"method": "r²SCAN", "program": "our DFT code", "energy_above_hull_meV_per_atom": 37, "magnetic_order": "ferromagnetic", "kind_of_order_is_decided_in_this_method": false}, "notes_on_the_results": {"notes": ["The remaining notes are on the crystal's structure and ground state.", "The magnetic order is undecided, since the states that were compared may fill their orbitals differently."]}, "run_times": {"this_property": ["Our DFT code, r²SCAN single point with Bader charges (8 atoms, 200 k-points, spin-polarised): 3.4 min on 16 vCPUs (Intel Xeon)."]}}